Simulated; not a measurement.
{"formula": "Gd3Os", "space_group": "Pnma", "property": "Mössbauer parameters", "of": {"nucleus": "155Gd"}, "method": {"name": "r²SCAN", "program": "dft", "known_error": "In our tests its isomer shifts missed 17 measured ones by 0.02 mm/s on average, of a range of 0.7."}, "notes": ["The parameters are for atoms at rest. Velocities are for the γ ray of 86.5 keV. The coupling is eQVzz, for the ground level's tabulated quadrupole moment Q of +1270 mb (Stone, IAEA, INDC(NDS)-0833, 2021). A site's number counts its element's sites in the structure's order.", "The isomer shift is against a source in SmPd₃, from the density at the nucleus by a straight line that is fitted to the measured shifts of 17 sites. Thirteen of those sites are in closely related silicides, and none is in an oxide. In our tests on three metals, Vzz was 0.4 to 1.6 times the measured one.", "Spin–orbit coupling is left out, which can move the gradients at and beside Gd and Os. In our tests it moved some heavy elements' by next to nothing, and Bi's in Bi₂Se₃ by over half.", "The gradients are those of the magnetic state, whose order, uneven filling of the orbitals or slight distortion can give a site a gradient or an asymmetry that the structure's symmetry forbids.", "Where the asymmetry is near 1, the signs and Vzz's axis say little.", "A range runs over a site's atoms, which the magnetic state makes differ.", "The remaining notes are on the crystal's structure and ground state.", "r²SCAN can choose the wrong magnetic order in a metal."], "caution": "The crystal's structure or ground state is in some doubt; see the notes after the results.", "values": {"sites": {"Gd1": {"isomer_shift_mm_per_s": 0.05, "quadrupole_coupling_mm_per_s": 4.14, "Vzz_1e21_V_per_m2": 9.41, "asymmetry": 0.99}, "Gd2": {"isomer_shift_mm_per_s": 0.03, "quadrupole_coupling_mm_per_s": -4.64, "Vzz_1e21_V_per_m2": -10.5, "asymmetry": {"from": 0.65, "to": 0.78}, "Vzz_axis": "towards a neighbouring Os"}}, "mean_isomer_shift_mm_per_s": 0.04}, "structure": {"cell": {"a": 7.406, "b": 9.199, "c": 6.417}, "sites": [["Gd", "4c", 0.0447, 0.25, 0.1308], ["Gd", "8d", 0.1744, 0.0638, 0.6693], ["Os", "4c", 0.3871, 0.25, 0.9619]], "relaxed_in": "r²SCAN", "starting_structure": "a calculated one from the Open Quantum Materials Database"}, "ground_state": {"method": "r²SCAN", "program": "dft", "energy_above_hull_meV_per_atom": 0, "magnetic_order": "antiferromagnetic", "kind_of_order_is_decided_in_this_method": false}, "notes_on_the_results": {"notes": ["At Gd1 the asymmetry is so near 1 that the quadrupole coupling and Vzz have no sign.", "No hyperfine field is given, since in our tests at Eu and Gd its contact part was 3 to 8 times the whole measured field.", "The remaining notes are on the crystal's structure and ground state.", "The magnetic order is undecided, since the lowest states are too close to rank with confidence.", "A non-collinear magnetic order, of which none was calculated, is likely to be lower.", "In its magnetic order, a distortion strains the crystal by up to 0.4% and shifts atoms by up to 0.02 Å, which is averaged out in the structure that is given."]}, "run_times": {"this_property": ["r²SCAN single point with electric field gradients, 2 runs (16 atoms, spin-polarised): 4.1 min (200 k-points) and 12 min (420 k-points) on 16 vCPUs (AMD EPYC)."]}}